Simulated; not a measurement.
{"formula": "AgBiPdF6", "space_group": "P4_2nm", "property": "dielectric response", "method": {"name": "r²SCAN finite displacements for the vibrations and the Born charges, by forces and Berry phases, and HSE06 perturbation theory for the electronic permittivity, at 0 K, in its magnetic order", "program": "dft", "known_error": "In our tests of this method on magnetic insulators in which HSE06 gave a value, most of them with a U, the electronic permittivity was typically 5% from the measured one (12 crystals, whose mean errors reached 10%), and the static one typically 7% (15, many measured at room temperature, whose mean errors reached 21%), but no tested crystal had a moment on a 4d or 5d metal."}, "notes": ["Perturbation theory here doesn't take r²SCAN with spin, so the electronic permittivity is HSE06's, on the same structure.", "r²SCAN can greatly overstate the polar distortion of a salt of Pb or Bi, and the frequencies and the static permittivity may then be well off.", "The indices and the reflectance, at normal incidence, hold well below the gap and above the vibrations, and the polarisability is by Clausius and Mossotti's relation. A single permittivity is a mean over directions, and the single index and the reflectance follow from the mean electronic permittivity. The principal indices are listed lowest first, and the birefringence is their spread.", "Tensors have x along a and y in the plane of a and b, and a Born tensor is that of the atom at its site's listed position, with a row for each direction of the field. An element's sites are numbered in the structure's order.", "The listed frequencies are harmonic, at Γ and transverse, with each degenerate set given once, and a negative one is imaginary. Stability away from Γ wasn't calculated.", "The values leave out spin–orbit coupling.", "The remaining notes are on the crystal's structure and ground state.", "With spin–orbit coupling a gap in r²SCAN is usually too narrow, so it needn't be nearer the real one than the gap without.", "r²SCAN can choose the wrong magnetic order, or give one to a crystal that really has none."], "caution": "The crystal's structure or ground state is in some doubt; see the notes after the results.", "values": {"static_permittivity": null, "electronic_permittivity": 2.9, "ionic_permittivity": null, "refractive_index": 1.7, "principal_refractive_indices": [1.684, 1.684, 1.737], "birefringence": 0.052, "reflectance_below_the_gap": 0.068, "electronic_polarisability_Å3_per_formula_unit": 13.7, "static_permittivity_tensor": null, "electronic_permittivity_tensor": [[2.84, 0, 0], [0, 2.84, 0], [0, 0, 3.02]], "born_charges_e": [{"site": "Ag", "mean": 1.41, "tensor": [[1.32, -0.15, 0], [-0.15, 1.32, 0], [0, 0, 1.58]]}, {"site": "Bi", "mean": 4.29, "tensor": [[4.02, -0.48, 0], [-0.48, 4.02, 0], [0, 0, 4.83]]}, {"site": "Pd", "mean": 2.42, "tensor": [[2.29, -0.36, 0], [-0.36, 2.29, 0], [0, 0, 2.67]]}, {"site": "F1", "mean": -1.3, "tensor": [[-0.93, -0.47, -0.16], [-0.47, -0.93, -0.16], [-0.27, -0.27, -2.05]]}, {"site": "F2", "mean": -1.41, "tensor": [[-1.55, -1.02, -0.33], [-1.02, -1.55, -0.33], [-0.23, -0.23, -1.14]]}, {"site": "F3", "mean": -1.34, "tensor": [[-1.34, -0.83, 0.52], [-0.83, -1.34, 0.52], [0.47, 0.47, -1.35]]}], "infrared_active_frequencies_cm-1": [-38, 40, 61, 82, 100, 109, 126, 144, 154, 155, 201, 207, 213, 254, 257, 269, 279, 315, 351, 355, 366, 454], "permittivity_that_each_adds": null, "other_optical_frequencies_cm-1": [-25, 48, 65, 102, 112, 119, 136, 164, 168, 233, 253, 354, 368, 379, 464], "highest_polar_longitudinal_frequency_cm-1": 464}, "structure": {"cell": {"a": 5.253, "c": 10.773}, "sites": [["Ag", "2a", 0, 0, 0], ["Bi", "2a", 0, 0, 0.332], ["Pd", "2a", 0, 0, 0.666], ["F", "4c", 0.1822, 0.1822, 0.5055], ["F", "4c", 0.1962, 0.1962, 0.817], ["F", "4c", 0.207, 0.207, 0.1793]], "relaxed_in": "r²SCAN", "starting_structure": "a calculated one from the Alexandria database"}, "ground_state": {"method": "r²SCAN", "program": "dft", "energy_above_hull_meV_per_atom": 78, "magnetic_order": "antiferromagnetic"}, "notes_on_the_results": {"notes": ["The static permittivity is too unsure to count as a result. A vibration at Γ is imaginary, at 38i cm⁻¹, so in r²SCAN the crystal would distort, unless zero-point motion or heat holds it. The ions' response holds only at a minimum. Moving the atoms along the vibration at 38i cm⁻¹ would lower the space group to Cm or Pc, or further, depending on how its components are combined. From the electrons and the real vibrations alone, the static permittivity would be 8.01 in the plane of a and b and 10.1 along c, with a mean of 8.70.", "The lowest optical vibration's kinetic energy is 41% F, 38% Bi and 21% Ag, and the highest one's 96% F.", "By site, the lowest vibration's kinetic energy is 38% Bi, 21% Ag, 17% F2 and 14% F3.", "For comparison, the crystal was relaxed again and calculated wholly in PBEsol, with a U of 3.5 eV on Pd. Its volume there is 0.7% smaller. Its gap on the k-mesh is then 1.31 eV. That gives a mean electronic permittivity of 3.85 and a static one of 9.62, with the lowest vibration at 11 cm⁻¹. That relaxation, and any run in PBEsol with phonons or Berry phases, count in this record's times, but not in its values.", "The remaining notes are on the crystal's structure and ground state.", "The ground state's band edges weren't searched for again with spin–orbit coupling, so its gap with that may be too wide.", "Without a U, the gap in r²SCAN of a compound with moments on an open d shell can be several times too narrow."]}, "run_times": {"this_property": ["r²SCAN finite-difference Γ-point phonons with their ground state (36 atoms, 32 k-points, spin-polarised): 18 min on 16 vCPUs (Intel Xeon).", "r²SCAN single point with Berry-phase polarisation, 22 runs (36 atoms, 4×4×4 k-mesh, spin-polarised): 15 s to 4.2 min each on 16 vCPUs, summing to 44 min.", "HSE06 single point (36 atoms, 9 k-points, spin-polarised): 33 s on 16 vCPUs (AMD EPYC).", "HSE06 DFPT permittivity and Born charges with their ground state (36 atoms, 9 k-points, further k-points of its own for the field's response, spin-polarised): 9.1 min on 32 vCPUs (Intel Xeon).", "PBEsol+U single point (36 atoms, 3×3×3 k-mesh, spin-polarised): 30 s on 4 vCPUs (Intel Xeon).", "PBEsol+U single point (36 atoms, 75 k-points, spin-polarised): 22 s on 16 vCPUs (Intel Xeon).", "PBEsol+U relaxation (36 atoms, 3×3×3 k-mesh, spin-polarised, 6 steps): 44 s on 16 vCPUs (Intel Xeon).", "PBEsol+U single point with band energies, 2 runs (36 atoms, 75 k-points, spin-polarised): 59 s (bands at 29 k-points) and 1.7 min (bands at 31 k-points) on 16 vCPUs (Intel Xeon).", "PBEsol+U DFPT Γ-point phonons, permittivity and Born charges with their ground state (36 atoms, 36 k-points, further k-points of its own for the field's response, spin-polarised): 6.8 min on 16 vCPUs (Intel Xeon).", "Together these used 24 vCPU-hours."]}}